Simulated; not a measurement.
{"formula": "Zr2Fe2Co15", "space_group": "R-3m", "property": "electric field gradients and quadrupole couplings", "method": {"name": "r²SCAN", "program": "dft", "known_error": "In our tests on 74 crystals, none a known magnet or with a U, 83 quadrupole couplings lay typically 10% from the measured ones, but small ones can be far off, and in four salts with nearly degenerate d orbitals Fe's Mössbauer splittings were mostly 1.6 to 3 times too large."}, "notes": ["The gradients are for atoms at rest. Vzz is the tensor's principal value of largest size. A coupling is the size of eQVzz/h, for the isotope's tabulated quadrupole moment Q (Stone, IAEA, INDC(NDS)-0833, 2021). A site's number counts its element's sites in the structure's order.", "The gradients are those of the magnetic state, whose order, uneven filling of the orbitals or slight distortion can give a site a gradient or an asymmetry that the structure's symmetry forbids. Where it makes a site's atoms differ, the largest is given. An NQR line leaves out the hyperfine field of that order, which would split it.", "The remaining notes are on the crystal's structure and ground state.", "r²SCAN puts the magnetic metals Cr, Fe and Co too low in energy beside many of their compounds, so one that has been made can seem unstable, most of all where that element is among its competing phases.", "r²SCAN can give a metal moments that are too large, or that the real one lacks, and can choose the wrong order."], "caution": "Some of these results are doubtful; see the notes after them.", "structure": {"cell": {"a": 8.172, "c": 11.972}, "sites": [["Zr", "6c", 0, 0, 0.3471], ["Fe", "6c", 0, 0, 0.0998], ["Co", "9d", 0.5, 0, 0.5], ["Co", "18f", 0.2917, 0, 0], ["Co", "18h", 0.1635, 0.8365, 0.4827]], "relaxed_in": "r²SCAN", "starting_structure": "a calculated one from the Alexandria database"}, "values": {"sites": {"Zr": {"Vzz_1e21_V_per_m2": 3.7, "asymmetry": 0.0, "isotope": "91Zr", "quadrupole_coupling_size_MHz": 15.7, "highest_NQR_line_MHz": 4.72}, "Fe": {"Vzz_1e21_V_per_m2": 0.22, "asymmetry": 0.0}, "Co1": {"Vzz_1e21_V_per_m2": 8.06, "asymmetry": 0.33, "Vzz_axis": "at 64° to its shortest bond (to Co)", "isotope": "59Co", "quadrupole_coupling_size_MHz": 81.9, "highest_NQR_line_MHz": 17.3}, "Co2": {"Vzz_1e21_V_per_m2": -3.41, "asymmetry": 0.48, "Vzz_axis": "at 21° to its shortest bond (to Co)", "isotope": "59Co", "quadrupole_coupling_size_MHz": 34.6, "highest_NQR_line_MHz": 7.24}, "Co3": {"Vzz_1e21_V_per_m2": 5.38, "asymmetry": 0.25, "Vzz_axis": "at 60° to its shortest bond (to Co)", "isotope": "59Co", "quadrupole_coupling_size_MHz": 54.7, "highest_NQR_line_MHz": 11.6}}}, "ground_state": {"method": "r²SCAN", "program": "dft", "energy_above_hull_meV_per_atom": 55, "magnetic_order": "ferromagnetic"}, "notes_on_the_results": {"notes": ["By Löwdin's projections, Co1's d orbitals hold 7.78 electrons, and dxy + dx²−y² − (dxz + dyz)/2 − dz² is +0.15, with z along the axis of Vzz; Co2's d orbitals hold 7.78 electrons, and dxy + dx²−y² − (dxz + dyz)/2 − dz² is 0.00, with z along the axis of Vzz; Co3's d orbitals hold 7.78 electrons, and dxy + dx²−y² − (dxz + dyz)/2 − dz² is +0.09, with z along the axis of Vzz. These counts move charge from anions to cations, so they compare only between sites with like neighbours, and to about 0.03 electron. A positive imbalance makes Vzz more positive, but uneven p orbitals, which aren't counted, often outweigh it.", "At Zr and Fe, a coarser mesh of k-points may change the gradient by up to a quarter, or by 0.04 × 10²¹ V/m² where it is small."]}, "run_times": {"this_property": ["r²SCAN single point with electric field gradients, 2 runs (19 atoms, spin-polarised): 54 s (500 k-points) and 79 s (832 k-points) on 16 vCPUs (AMD EPYC).", "r²SCAN single point (19 atoms, 500 k-points, spin-polarised): 54 s on 16 vCPUs (AMD EPYC).", "Together these used 50 vCPU-minutes."]}}